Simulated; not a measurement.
{"material": "KNbO₃/BaTiO₃ on KTaO₃(001)", "family": "junctions of perovskite oxides", "design": {"substrate": "KTaO3", "face": "001", "first": "KNbO3", "second": "BaTiO3"}, "junction": "KNbO₃/BaTiO₃ on KTaO₃(001)", "structure": "perovskite", "substrate": "KTaO₃", "face": "(001)", "method": {"program": "dft", "version": "0.2.0 for most permittivities and relaxations of superlattices", "settings": "PAW at 520 eV. Each layer is relaxed in r²SCAN as a strained bulk crystal. Its band edges are those of a dielectric-dependent hybrid, which is PBE0 with its share of exact exchange set once to the inverse of the layer's electronic permittivity in r²SCAN. r²SCAN adds the shifts from a finer k-mesh and from spin–orbit coupling. The potentials at the atoms of an r²SCAN superlattice line up the two layers, whose middles are held while the interfaces relax, and the barriers are the mean of its two interfaces'."}, "check_against_measurements": {"summary": "The barrier for holes was compared with five measured junctions (Schafranek et al., 2011; Treske et al., 2015; Baniecki et al., 2017; Kim et al., 2019; Hoffmann et al., 2026), which are too few for a verdict. Two of the five are photoemission values that their authors think 0.3 and 0.4 eV too small, and two more junctions were left out since laboratories disagree. Its mean error was 0.58 eV in a value, more than the measured values' mean size of 0.34 eV, and 0.43 eV in a change between two junctions, which beats predicting no change (0.73 eV) only through one of the five. Two barriers calculated as 1.1 eV were measured as 0.16 and 0.30 eV, and one calculated as −0.54 eV as 0.15 eV. HSE06, which hadn't been chosen beforehand, did better on the same five, with 0.37 eV in a value and 0.16 eV in a change. The barrier for electrons did worse than predicting no change, with a mean error of 1.2 eV on six junctions, whose values were derived from valence offsets and gaps, or from tunnelling fits that their authors call underestimates (Kim et al., 2017 and 2019; Cho et al., 2021). Alloys and the gaps are unchecked.", "properties": {"barrier for holes": {"bar": "missed, with too few cases, an error in a change of 0.43 eV, against a bar of 0.35 and 0.73 for predicting no change, and an error in a value of 0.58 eV, against a bar of 0.17", "least_change_taken_as_resolved": "0.75 eV"}}, "failed": {"barrier for electrons": "an error in a change of 0.83 eV, against a bar of 0.13 and 0.27 for predicting no change"}}, "warnings": "An alloy is one small ordered cell, the interfaces are undoped, and the atoms don't vibrate. Whether a layer could be grown, or would relax its strain, separate or take another structure, is untested. Each bulk layer keeps a centre of inversion, so a ferroelectric is calculated unpolarised. The superlattice's free planes can polarise. In five junctions with a titanate, barring their moves in the plane changed the r²SCAN line-up by up to 0.05 eV. Relaxed in the DFT code's r²SCAN, eleven alloys' lattice constants lay from 0.1% below to 0.8% above the interpolated ones, so an alloy's strains can be out by that much. Two B cations in equal amounts are in rock-salt order, whose gap may be far from a random alloy's. The layers share an AO plane at one interface and a BO₂ plane at the other, and the barriers are the mean of the two. Those planes leave no charge even where the cations' valences differ, so any electron gas is left out.", "definitions": "The barrier for electrons is the second layer's conduction edge less the first's, and that for holes is the first's valence edge less the second's. Of the four methods, the last is the result, and the only one that the check against measurements speaks of. The substrate only sets the lattice in the plane. Strain is positive under tension, against a lattice that in an alloy is interpolated linearly between calculated ones.", "barriers_from_the_first_layer_into_the_second_eV": {"r²SCAN": {"electrons": 0.241, "holes": -0.02}, "HSE06": {"electrons": 0.399, "holes": -0.01}, "dielectric-dependent hybrid": {"electrons": 0.322, "holes": -0.056}, "that hybrid with spin–orbit coupling": {"electrons": 0.35, "holes": -0.056}}, "calculated_alignment": "between straddling and staggered, as one barrier is under 0.1 eV", "layers": [{"material": "KNbO₃", "is_an_ordered_model_of_an_alloy": false, "strains_along_the_cell_vectors_in_the_plane_percent": [-0.16, -0.16], "principal_strains_in_the_plane_percent": [-0.16, -0.16], "strain_along_the_growth_percent": 0.06, "mean_bonds_A": {"Nb–O": 1.996}, "mean_B_O_B_angles_degrees": {"in the plane": 180.0, "across the plane": 180.0}, "electronic_permittivity_r2scan": 5.73, "share_of_exact_exchange": 0.175, "orbitals_of_the_edges_r2scan": {"valence": {"O 2p": 1.0}, "conduction": {"Nb 4d": 1.0}}, "gap_eV": {"r²SCAN": 1.952, "HSE06": 2.834, "dielectric-dependent hybrid": 2.947, "that hybrid with spin–orbit coupling": 2.902}, "structure_before_relaxing_A": {"symbols": ["O", "O", "O", "O", "O", "O", "O", "O", "O", "O", "O", "O", "Nb", "Nb", "Nb", "Nb", "K", "K", "K", "K"], "cell": [[5.643, 0.0, 0.0], [0.0, 5.643, 0.0], [0.0, 0.0, 7.999645]], "positions": [[1.269675, 1.551825, -0.20002], [4.091175, 1.269675, 0.20002], [1.551825, 4.373325, -0.20002], [4.373325, 4.091175, 0.20002], [0.28211, 0.0, 1.999911], [2.53939, 2.8215, 1.999911], [1.269675, 1.551825, 4.199842], [4.091175, 1.269675, 3.799803], [1.551825, 4.373325, 4.199842], [4.373325, 4.091175, 3.799803], [-0.28211, 0.0, 5.999734], [3.10361, 2.8215, 5.999734], [0.0, 0.0, 0.0], [2.8215, 2.8215, 0.0], [0.0, 0.0, 3.999823], [2.8215, 2.8215, 3.999823], [2.8215, 0.0, 1.999911], [0.0, 2.8215, 1.999911], [2.8215, 0.0, 5.999734], [0.0, 2.8215, 5.999734]]}, "structure_after_relaxing_A": {"symbols": ["O", "O", "O", "O", "O", "O", "O", "O", "O", "O", "O", "O", "Nb", "Nb", "Nb", "Nb", "K", "K", "K", "K"], "cell": [[5.643, 0.0, 0.0], [0.0, 5.643, 0.0], [0.0, 0.0, 7.997081]], "positions": [[1.410723, 1.410778, 7.997016], [4.232223, 1.410722, 6.5e-05], [1.410777, 4.232278, 7.997016], [4.232277, 4.232222, 6.5e-05], [0.000109, 3e-06, 1.99927], [2.821391, 2.821503, 1.99927], [1.410723, 1.410778, 3.998606], [4.232223, 1.410722, 3.998476], [1.410777, 4.232278, 3.998606], [4.232277, 4.232222, 3.998476], [5.642891, -3e-06, 5.997811], [2.821609, 2.821497, 5.997811], [0.0, 0.0, 0.0], [2.8215, 2.8215, 0.0], [0.0, 0.0, 3.998541], [2.8215, 2.8215, 3.998541], [2.821574, 6e-06, 1.99927], [-7.4e-05, 2.821506, 1.99927], [2.821426, -6e-06, 5.997811], [7.4e-05, 2.821494, 5.997811]]}}, {"material": "BaTiO₃", "is_an_ordered_model_of_an_alloy": false, "strains_along_the_cell_vectors_in_the_plane_percent": [-0.11, -0.11], "principal_strains_in_the_plane_percent": [-0.11, -0.11], "strain_along_the_growth_percent": 0.07, "mean_bonds_A": {"Ti–O": 1.996}, "mean_B_O_B_angles_degrees": {"in the plane": 180.0, "across the plane": 180.0}, "electronic_permittivity_r2scan": 6.04, "share_of_exact_exchange": 0.166, "orbitals_of_the_edges_r2scan": {"valence": {"O 2p": 1.0}, "conduction": {"Ti 3d": 1.0}}, "gap_eV": {"r²SCAN": 2.173, "HSE06": 3.223, "dielectric-dependent hybrid": 3.212, "that hybrid with spin–orbit coupling": 3.197}, "structure_before_relaxing_A": {"symbols": ["O", "O", "O", "O", "O", "O", "O", "O", "O", "O", "O", "O", "Ti", "Ti", "Ti", "Ti", "Ba", "Ba", "Ba", "Ba"], "cell": [[5.643, 0.0, 0.0], [0.0, 5.643, 0.0], [0.0, 0.0, 7.993095]], "positions": [[1.269675, 1.551825, -0.19985], [4.091175, 1.269675, 0.19985], [1.551825, 4.373325, -0.19985], [4.373325, 4.091175, 0.19985], [0.282118, 0.0, 1.998274], [2.539382, 2.8215, 1.998274], [1.269675, 1.551825, 4.196397], [4.091175, 1.269675, 3.796698], [1.551825, 4.373325, 4.196397], [4.373325, 4.091175, 3.796698], [-0.282118, 0.0, 5.994821], [3.103618, 2.8215, 5.994821], [0.0, 0.0, 0.0], [2.8215, 2.8215, 0.0], [0.0, 0.0, 3.996547], [2.8215, 2.8215, 3.996547], [2.8215, 0.0, 1.998274], [0.0, 2.8215, 1.998274], [2.8215, 0.0, 5.994821], [0.0, 2.8215, 5.994821]]}, "structure_after_relaxing_A": {"symbols": ["O", "O", "O", "O", "O", "O", "O", "O", "O", "O", "O", "O", "Ti", "Ti", "Ti", "Ti", "Ba", "Ba", "Ba", "Ba"], "cell": [[5.643, 0.0, 0.0], [0.0, 5.643, 0.0], [0.0, 0.0, 7.993716]], "positions": [[1.410785, 1.410812, 7.993655], [4.232285, 1.410688, 6.1e-05], [1.410715, 4.232312, 7.993655], [4.232215, 4.232188, 6.1e-05], [7.4e-05, 4.6e-05, 1.998429], [2.821426, 2.821546, 1.998429], [1.410785, 1.410812, 3.996919], [4.232285, 1.410688, 3.996797], [1.410715, 4.232312, 3.996919], [4.232215, 4.232188, 3.996797], [5.642926, -4.6e-05, 5.995287], [2.821574, 2.821454, 5.995287], [0.0, 0.0, 0.0], [2.8215, 2.8215, 0.0], [0.0, 0.0, 3.996858], [2.8215, 2.8215, 3.996858], [2.821514, -8e-06, 1.998429], [-1.4e-05, 2.821492, 1.998429], [2.821486, 8e-06, 5.995287], [1.4e-05, 2.821508, 5.995287]]}}], "superlattice": {"thicknesses_A": {"BaTiO₃": 22.0, "KNbO₃": 26.0}, "atoms_held": [1, 3, 6, 8, 11, 14, 17, 20, 23, 26, 29, 31, 34, 36, 39, 42, 45, 48, 51, 53, 56, 59, 63, 66, 70, 73, 76, 79, 82, 85, 89, 92, 95, 98, 102, 105, 108, 111, 115, 118], "structure_before_relaxing_A": {"symbols": ["O", "O", "O", "O", "O", "O", "O", "O", "O", "O", "O", "O", "O", "O", "O", "O", "O", "O", "O", "O", "O", "O", "O", "O", "O", "O", "O", "O", "O", "O", "O", "O", "O", "Ti", "Ti", "Ti", "Ti", "Ti", "Ti", "Ti", "Ti", "Ti", "Ti", "Ti", "Ba", "Ba", "Ba", "Ba", "Ba", "Ba", "Ba", "Ba", "Ba", "Ba", "Ba", "O", "O", "O", "O", "O", "O", "O", "O", "O", "O", "O", "O", "O", "O", "O", "O", "O", "O", "O", "O", "O", "O", "O", "O", "O", "O", "O", "O", "O", "O", "O", "O", "O", "O", "O", "O", "O", "O", "O", "Nb", "Nb", "Nb", "Nb", "Nb", "Nb", "Nb", "Nb", "Nb", "Nb", "Nb", "Nb", "Nb", "K", "K", "K", "K", "K", "K", "K", "K", "K", "K", "K", "K", "K"], "cell": [[5.643, 0.0, 0.0], [0.0, 5.643, 0.0], [0.0, 0.0, 47.973232]], "positions": [[1.410785, 1.410812, 47.973171], [1.410785, 1.410812, 7.993655], [1.410785, 1.410812, 15.987371], [4.232285, 1.410688, 7.993777], [4.232285, 1.410688, 15.987493], [1.410715, 4.232312, 47.973171], [1.410715, 4.232312, 7.993655], [1.410715, 4.232312, 15.987371], [4.232215, 4.232188, 7.993777], [4.232215, 4.232188, 15.987493], [7.4e-05, 4.6e-05, 1.998429], [7.4e-05, 4.6e-05, 9.992145], [7.4e-05, 4.6e-05, 17.985861], [2.821426, 2.821546, 1.998429], [2.821426, 2.821546, 9.992145], [2.821426, 2.821546, 17.985861], [1.410785, 1.410812, 3.996919], [1.410785, 1.410812, 11.990635], [1.410785, 1.410812, 19.984351], [4.232285, 1.410688, 3.996797], [4.232285, 1.410688, 11.990513], [4.232285, 1.410688, 19.984229], [1.410715, 4.232312, 3.996919], [1.410715, 4.232312, 11.990635], [1.410715, 4.232312, 19.984351], [4.232215, 4.232188, 3.996797], [4.232215, 4.232188, 11.990513], [4.232215, 4.232188, 19.984229], [5.642926, 5.642954, 5.995287], [5.642926, 5.642954, 13.989003], [2.821574, 2.821454, 5.995287], [2.821574, 2.821454, 13.989003], [2.821574, 2.821454, 21.982719], [-0.0, -0.0, -0.0], [-0.0, -0.0, 7.993716], [-0.0, -0.0, 15.987432], [2.8215, 2.8215, 7.993716], [2.8215, 2.8215, 15.987432], [-0.0, -0.0, 3.996858], [-0.0, -0.0, 11.990574], [-0.0, -0.0, 19.98429], [2.8215, 2.8215, 3.996858], [2.8215, 2.8215, 11.990574], [2.8215, 2.8215, 19.98429], [2.821514, 5.642992, 1.998429], [2.821514, 5.642992, 9.992145], [2.821514, 5.642992, 17.985861], [5.642986, 2.821492, 1.998429], [5.642986, 2.821492, 9.992145], [5.642986, 2.821492, 17.985861], [2.821486, 8e-06, 5.995287], [2.821486, 8e-06, 13.989003], [1.4e-05, 2.821508, 5.995287], [1.4e-05, 2.821508, 13.989003], [1.4e-05, 2.821508, 21.982719], [1.410723, 1.410778, 23.981924], [1.410723, 1.410778, 31.979005], [1.410723, 1.410778, 39.976086], [4.232223, 1.410722, 23.982054], [4.232223, 1.410722, 31.979135], [4.232223, 1.410722, 39.976216], [4.232223, 1.410722, 6.5e-05], [1.410777, 4.232278, 23.981924], [1.410777, 4.232278, 31.979005], [1.410777, 4.232278, 39.976086], [4.232277, 4.232222, 23.982054], [4.232277, 4.232222, 31.979135], [4.232277, 4.232222, 39.976216], [4.232277, 4.232222, 6.5e-05], [0.000109, 3e-06, 25.981259], [0.000109, 3e-06, 33.97834], [0.000109, 3e-06, 41.975421], [2.821391, 2.821503, 25.981259], [2.821391, 2.821503, 33.97834], [2.821391, 2.821503, 41.975421], [1.410723, 1.410778, 27.980595], [1.410723, 1.410778, 35.977676], [1.410723, 1.410778, 43.974757], [4.232223, 1.410722, 27.980465], [4.232223, 1.410722, 35.977546], [4.232223, 1.410722, 43.974627], [1.410777, 4.232278, 27.980595], [1.410777, 4.232278, 35.977676], [1.410777, 4.232278, 43.974757], [4.232277, 4.232222, 27.980465], [4.232277, 4.232222, 35.977546], [4.232277, 4.232222, 43.974627], [5.642891, 5.642997, 21.982719], [5.642891, 5.642997, 29.9798], [5.642891, 5.642997, 37.976881], [5.642891, 5.642997, 45.973962], [2.821609, 2.821497, 29.9798], [2.821609, 2.821497, 37.976881], [2.821609, 2.821497, 45.973962], [-0.0, -0.0, 23.981989], [-0.0, -0.0, 31.97907], [-0.0, -0.0, 39.976151], [2.8215, 2.8215, 23.981989], [2.8215, 2.8215, 31.97907], [2.8215, 2.8215, 39.976151], [2.8215, 2.8215, -0.0], [-0.0, -0.0, 27.98053], [-0.0, -0.0, 35.977611], [-0.0, -0.0, 43.974692], [2.8215, 2.8215, 27.98053], [2.8215, 2.8215, 35.977611], [2.8215, 2.8215, 43.974692], [2.821574, 6e-06, 25.981259], [2.821574, 6e-06, 33.97834], [2.821574, 6e-06, 41.975421], [5.642926, 2.821506, 25.981259], [5.642926, 2.821506, 33.97834], [5.642926, 2.821506, 41.975421], [2.821426, 5.642994, 21.982719], [2.821426, 5.642994, 29.9798], [2.821426, 5.642994, 37.976881], [2.821426, 5.642994, 45.973962], [7.4e-05, 2.821494, 29.9798], [7.4e-05, 2.821494, 37.976881], [7.4e-05, 2.821494, 45.973962]]}, "structure_after_relaxing_A": {"symbols": ["O", "O", "O", "O", "O", "O", "O", "O", "O", "O", "O", "O", "O", "O", "O", "O", "O", "O", "O", "O", "O", "O", "O", "O", "O", "O", "O", "O", "O", "O", "O", "O", "O", "Ti", "Ti", "Ti", "Ti", "Ti", "Ti", "Ti", "Ti", "Ti", "Ti", "Ti", "Ba", "Ba", "Ba", "Ba", "Ba", "Ba", "Ba", "Ba", "Ba", "Ba", "Ba", "O", "O", "O", "O", "O", "O", "O", "O", "O", "O", "O", "O", "O", "O", "O", "O", "O", "O", "O", "O", "O", "O", "O", "O", "O", "O", "O", "O", "O", "O", "O", "O", "O", "O", "O", "O", "O", "O", "O", "Nb", "Nb", "Nb", "Nb", "Nb", "Nb", "Nb", "Nb", "Nb", "Nb", "Nb", "Nb", "Nb", "K", "K", "K", "K", "K", "K", "K", "K", "K", "K", "K", "K", "K"], "cell": [[5.643, 0.0, 0.0], [0.0, 5.643, 0.0], [0.0, 0.0, 47.973232]], "positions": [[1.407045, 1.407063, 48.011317], [1.410785, 1.410812, 7.993655], [1.411267, 1.410272, 15.983353], [4.232285, 1.410688, 7.993777], [4.231803, 1.410148, 15.983475], [1.406975, 4.236061, 48.011317], [1.410715, 4.232312, 7.993655], [1.411197, 4.232852, 15.983353], [4.232215, 4.232188, 7.993777], [4.231733, 4.232728, 15.983475], [7.4e-05, 4.6e-05, 1.991046], [7.4e-05, 4.6e-05, 9.992145], [7.4e-05, 4.6e-05, 17.984321], [2.821426, 2.821546, 2.04491], [2.821426, 2.821546, 9.992145], [2.821426, 2.821546, 17.984058], [1.407757, 1.407773, 4.009925], [1.410785, 1.410812, 11.990635], [1.400403, 1.421236, 19.968013], [4.235313, 1.407649, 4.009803], [4.232285, 1.410688, 11.990513], [4.242667, 1.421112, 19.967891], [1.407687, 4.235351, 4.009925], [1.410715, 4.232312, 11.990635], [1.400333, 4.221888, 19.968013], [4.235243, 4.235227, 4.009803], [4.232215, 4.232188, 11.990513], [4.242597, 4.221764, 19.967891], [5.642926, 5.642954, 5.9981], [5.642926, 5.642954, 13.989003], [2.821574, 2.821454, 6.009517], [2.821574, 2.821454, 13.989003], [2.821574, 2.821454, 22.00988], [0.0, 0.0, 0.011787], [0.0, 0.0, 7.993716], [0.0, 0.0, 15.980169], [2.8215, 2.8215, 7.993716], [2.8215, 2.8215, 15.980308], [0.0, 0.0, 4.017098], [0.0, 0.0, 11.990574], [0.0, 0.0, 19.955607], [2.8215, 2.8215, 4.001669], [2.8215, 2.8215, 11.990574], [2.8215, 2.8215, 19.955841], [2.821514, 5.642992, 2.019609], [2.821514, 5.642992, 9.992145], [2.821514, 5.642992, 18.00973], [5.642986, 2.821492, 2.019609], [5.642986, 2.821492, 9.992145], [5.642986, 2.821492, 17.977789], [2.821486, 8e-06, 6.002713], [2.821486, 8e-06, 13.989003], [1.4e-05, 2.821508, 6.002712], [1.4e-05, 2.821508, 13.989003], [1.4e-05, 2.821508, 21.89554], [1.400076, 1.42148, 23.981347], [1.410723, 1.410778, 31.979005], [1.417496, 1.417562, 39.977629], [4.24287, 1.421424, 23.981477], [4.232223, 1.410722, 31.979135], [4.22545, 1.417506, 39.977759], [4.235963, 1.406973, 0.038211], [1.40013, 4.221576, 23.981347], [1.410777, 4.232278, 31.979005], [1.41755, 4.225494, 39.977629], [4.242924, 4.22152, 23.981477], [4.232277, 4.232222, 31.979135], [4.225504, 4.225438, 39.977759], [4.236017, 4.235971, 0.038211], [0.000109, 3e-06, 25.986652], [0.000109, 3e-06, 33.97834], [0.000109, 3e-06, 41.956479], [2.821391, 2.821503, 25.986832], [2.821391, 2.821503, 33.97834], [2.821391, 2.821503, 41.989064], [1.411059, 1.41052, 27.984017], [1.410723, 1.410778, 35.977676], [1.412468, 1.412529, 43.981785], [4.231887, 1.410464, 27.983887], [4.232223, 1.410722, 35.977546], [4.230478, 1.412473, 43.981655], [1.411113, 4.232536, 27.984017], [1.410777, 4.232278, 35.977676], [1.412522, 4.230527, 43.981785], [4.231941, 4.23248, 27.983887], [4.232277, 4.232222, 35.977546], [4.230532, 4.230471, 43.981655], [5.642891, 5.642997, 22.009978], [5.642891, 5.642997, 29.982172], [5.642891, 5.642997, 37.976881], [5.642891, 5.642997, 45.977966], [2.821609, 2.821497, 29.982948], [2.821609, 2.821497, 37.976881], [2.821609, 2.821497, 45.988261], [0.0, 0.0, 23.974918], [0.0, 0.0, 31.97907], [0.0, 0.0, 40.018688], [2.8215, 2.8215, 23.974876], [2.8215, 2.8215, 31.97907], [2.8215, 2.8215, 39.927452], [2.8215, 2.8215, -0.091613], [0.0, 0.0, 27.981767], [0.0, 0.0, 35.977611], [0.0, 0.0, 44.062199], [2.8215, 2.8215, 27.981573], [2.8215, 2.8215, 35.977611], [2.8215, 2.8215, 43.896982], [2.821574, 6e-06, 25.989961], [2.821574, 6e-06, 33.97834], [2.821574, 6e-06, 41.97551], [5.642926, 2.821506, 26.004993], [5.642926, 2.821506, 33.97834], [5.642926, 2.821506, 41.975492], [2.821426, 5.642994, 21.906141], [2.821426, 5.642994, 29.982404], [2.821426, 5.642994, 37.976881], [2.821426, 5.642994, 45.98547], [7.4e-05, 2.821494, 29.983077], [7.4e-05, 2.821494, 37.976881], [7.4e-05, 2.821494, 45.985491]]}}, "run_times": ["r²SCAN relaxation of a strained layer in the DFT code, 4 runs (20 atoms): 16 to 62 s each on 16 vCPUs (AMD EPYC, Intel Xeon).", "r²SCAN bands and permittivity of a strained layer in the DFT code, 2 runs (20 atoms): 53 to 61 s each on 16 vCPUs (AMD EPYC, Intel Xeon).", "r²SCAN, HSE06, dielectric-dependent hybrid and spin–orbit levels of a strained layer in the DFT code, 2 runs (20 atoms): 120 to 128 s each on 16 vCPUs (AMD EPYC, Intel Xeon).", "r²SCAN relaxation of the superlattice (120 atoms): 372 s on 16 vCPUs (Intel Xeon)."]}